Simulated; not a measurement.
{"formula": "K3Bi3PuS8", "space_group": "R-3m", "property": "band gap", "method": {"name": "HSE06, without phonons or spin–orbit coupling", "program": "dft", "known_error": "We have no test on such magnets, and in our tests on four magnetic dioxides of actinides HSE06 missed the measured gap by 0.3 eV on average."}, "notes": ["Whether the gap is direct is judged in the zone of the magnetic cell, which is twice as large as the crystal's primitive cell and folds its bands.", "Spin–orbit coupling, which is left out, splits a partly filled f shell, and may change this gap markedly.", "The remaining notes are on the crystal's structure and ground state.", "A partly filled 5f shell has several states in r²SCAN, and a calculation can end in one that is up to 0.1 eV per atom above the lowest, with another gap and another ranking of the magnetic orders.", "r²SCAN puts the filled 5f levels of plutonium too high and the empty ones too low, so the real gap may be much wider than r²SCAN's.", "r²SCAN+rVV10 can choose the wrong magnetic order, or give one to a crystal that really has none."], "caution": "The crystal's structure or ground state is in some doubt; see the notes after the results.", "structure": {"cell": {"a": 8.115, "c": 22.317}, "sites": [["K", "9d", 0.5, 0, 0.5], ["Bi", "9e", 0.5, 0, 0], ["Pu", "3a", 0, 0, 0], ["S", "6c", 0, 0, 0.2622], ["S", "18h", 0.1597, 0.8403, 0.0678]], "relaxed_in": "r²SCAN+rVV10", "starting_structure": "a calculated one from the Alexandria database"}, "values": {"band_gap_eV": 1.87, "gap_type": "direct", "least_direct_gap_eV": 1.87, "band_gap_with_spin_orbit_eV": null}, "ground_state": {"method": "r²SCAN+rVV10", "program": "dft", "energy_above_hull_meV_per_atom": 19, "band_gap_eV": 0.99, "band_gap_with_spin_orbit_eV": 1.06, "magnetic_order": "antiferromagnetic", "kind_of_order_is_decided_in_this_method": false}, "notes_on_the_results": {"notes": ["HSE06 with spin–orbit coupling isn't set up here for magnets. The change that the coupling makes in r²SCAN+rVV10 would leave a gap of 1.93 eV, but what it does to this partly filled shell there needn't hold in HSE06.", "The remaining notes are on the crystal's structure and ground state.", "The ground state's moments on plutonium are the spins alone, without the orbital moments that spin–orbit coupling brings. The real moments on plutonium, and their order, may be quite different, or they may vanish.", "The magnetic order is undecided, since the lowest states are too close to rank with confidence.", "The ground state's band edges weren't searched for again with spin–orbit coupling, so its gap with that may be too wide."]}, "run_times": {"this_property": ["HSE06 single point with band energies, 2 runs (30 atoms, 15 k-points, bands at 5 k-points, spin-polarised): 17 to 42 min each on 32 vCPUs (Intel Xeon).", "PBEsol+U single point, 2 runs (30 atoms, 3 k-points, spin-polarised): 43 to 54 s each on 4 vCPUs (Intel Xeon).", "PBEsol+U single point (30 atoms, 3 k-points, spin-polarised): 49 s on 16 vCPUs (Intel Xeon).", "PBEsol+U search for the lowest filling of the orbitals (30 atoms, 3 k-points, spin-polarised, light settings): 14 min on 4 vCPUs (Intel Xeon).", "Together these used 32 vCPU-hours."]}}